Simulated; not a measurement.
{"formula": "NaYbNiWO6", "space_group": "P2_1", "property": "relaxed structure and formation energy", "method": {"name": "r²SCAN+U (U = 2.4 eV on Ni and 3 eV on W)", "program": "dft", "known_error": "On oxides and halides with a U in our tests, it missed measured formation enthalpies by 0.03 eV per atom and volumes by 1% on average."}, "notes": ["The values with spin–orbit coupling rest on a further run, with no atom moved and the spins started along c. All the others leave it out.", "The hull is built from a list of measured and predicted phases of these elements, in the same method. Most of those were relaxed by a learned potential and then loosely by DFT, which in a few left the potential's cell as it was.", "The energies of the metals with a U, and of O₂, F₂ and Cl₂, each have a shift that is fitted to measured formation enthalpies.", "A label such as O1 counts that element's sites, in the structure's order.", "The formation energy is relative to bcc Na, fcc Yb, Ni's fitted energy, W's fitted energy and O₂'s fitted energy.", "Our list of phases has no other structure of this formula, so none was compared.", "r²SCAN binds trivalent Yb too weakly, by about 0.6 eV for each Yb atom beyond its usual error, and divalent YbCl₂ by 0.4, in our tests against measurement. It also puts Yb's filled 4f levels too high, which narrows the gap of a compound of divalent Yb or closes it.", "Its gap is called direct or indirect in the zone of the magnetic cell, which is twice as large as the crystal's primitive cell and folds its bands.", "The formation energy isn't corrected for spin–orbit coupling.", "Beside the open 4f shell of trivalent Ce, Eu or Yb, the gap in r²SCAN+U usually opens at the 4f levels, and was 4 to 8 times too narrow in our tests on five oxides.", "r²SCAN+U can choose the wrong magnetic order, or give one to a crystal that really has none."], "values": {"formation_energy_eV_per_atom": -2.409, "energy_above_hull_meV_per_atom": 19, "band_gap_eV": 0.83, "gap_is_direct": false, "least_direct_gap_eV": 0.86, "density_g_per_cm3": 7.94, "volume_Å3_per_atom": 11.18, "magnetic_order": "antiferromagnetic", "kind_of_order_is_decided_in_this_method": true, "net_moment_μB_per_formula_unit": 0.0, "band_gap_with_spin_orbit_eV": 0.77, "dimensions_of_bonding": 3, "is_polar": true, "nearest_neighbours_Å": {"W–O": 1.82, "Ni–O": 2.05, "Yb–O": 2.2, "Na–O": 2.28}, "neighbours": {"Na": "8 O (4 at 2.28 to 2.40 and 4 at 2.81 to 2.82 Å) [1 more O at 3.06 Å]", "Yb": "8 O at 2.20 to 2.49 Å [1 more O at 3.21 Å]", "Ni": "6 O at 2.05 to 2.13 Å [NiO₆ octahedron, angles 82 to 97°]", "W": "6 O at 1.82 to 2.09 Å [WO₆ octahedron, uneven bonds, angles 82 to 98°]", "O1 and O2": "1 W at 1.85 to 1.87 Å, 1 Ni at 2.05 to 2.08 Å, 2 Na (1 at 2.29 to 2.31 and 1 at 2.81 Å) and 1 Yb at 2.47 to 2.49 Å", "O3": "1 Ni at 2.05 Å, 1 W at 2.09 Å and 2 Yb at 2.20 and 2.26 Å", "O4": "1 W at 1.82 Å, 1 Ni at 2.06 Å and 2 Na at 2.28 and 2.40 Å", "O5 and O6": "1 W at 1.96 to 1.99 Å, 1 Ni at 2.07 to 2.13 Å, 2 Yb at 2.26 to 2.44 Å and 1 Na at 2.81 to 2.82 Å"}, "shortest_distances_of_other_pairs_Å": {"Yb–Ni": 3.08, "Na–W": 3.1, "Yb–W": 3.14, "Na–Ni": 3.16, "Yb–Yb": 3.72, "Ni–W": 3.75, "Na–Na": 3.78, "Na–Yb": 3.9}, "lowest_mixture_of_other_formulas": [{"formula": "Yb2WO6", "space_group": "P2/c", "share_of_atoms": 0.45, "formation_energy_eV_per_atom": -3.072, "structure_is_from": "the Materials Project"}, {"formula": "Na2WO4", "space_group": "Fd-3m", "share_of_atoms": 0.35, "formation_energy_eV_per_atom": -2.284, "structure_is_from": "the Materials Project"}, {"formula": "NiO", "space_group": "Fm-3m", "share_of_atoms": 0.2, "formation_energy_eV_per_atom": -1.234, "structure_is_from": "the Materials Project"}], "energy_above_that_mixture_meV_per_atom": 19}, "measured": ["Measured: volume 11.19 Å³/atom (300 K, diffraction)."], "structure": {"cell": {"a": 5.284, "b": 5.485, "c": 7.717, "beta": 89.93}, "sites": [["Na", "2a", 0.2458, 0, -0.0014], ["Yb", "2a", 0.2628, 0.8934, 0.4992], ["Ni", "2a", 0.2496, 0.4549, 0.2509], ["W", "2a", 0.2401, 0.46, 0.7643], ["O", "2a", 0.0583, 0.7832, 0.2218], ["O", "2a", 0.0791, 0.7635, 0.782], ["O", "2a", 0.1397, 0.499, 0.5034], ["O", "2a", 0.3285, 0.4296, 0.9905], ["O", "2a", 0.4353, 0.1781, 0.6829], ["O", "2a", 0.4613, 0.1508, 0.3148]], "relaxed_in": "r²SCAN+U (U = 2.4 eV on Ni and 3 eV on W)", "before_relaxation": {"source": "a calculated one from the Open Quantum Materials Database", "space_group": "P2_1", "cell": {"a": 5.294, "b": 5.422, "c": 7.587, "beta": 90.04}, "sites": [["Na", "2a", 0.2386, 0, 0.0005], ["Yb", "2a", 0.2617, 0.9093, 0.4993], ["Ni", "2a", 0.2505, 0.4618, 0.2533], ["W", "2a", 0.2495, 0.4611, 0.7611], ["O", "2a", 0.0444, 0.7657, 0.2189], ["O", "2a", 0.0563, 0.7581, 0.7796], ["O", "2a", 0.164, 0.4873, 0.5021], ["O", "2a", 0.3281, 0.4448, 0.9991], ["O", "2a", 0.4547, 0.1819, 0.6953], ["O", "2a", 0.4634, 0.1698, 0.3013]]}}, "notes_on_the_results": {"notes": ["DFT reaches this structure both by itself and after a learned potential has taken the relaxation's first steps. No distortion of lower symmetry was looked for, except any that an order of spins or orbitals brings, so the crystal may be unstable against one.", "Through its 8 O, Na shares faces with 1 Ni and 1 W, edges with 2 Na, 2 Yb, 2 Ni and 2 W, and corners with 2 Na, 4 Yb, 1 Ni and 1 W. Through its 8 O, Yb shares faces with 1 Ni and 1 W, edges with 2 Na, 2 Yb, 2 Ni and 2 W, and corners with 4 Na, 2 Yb, 1 Ni and 1 W. Through its 6 O, Ni shares faces with 1 Na and 1 Yb, edges with 2 Na and 2 Yb, and corners with 1 Na, 1 Yb and 6 W. Through its 6 O, W shares faces with 1 Na and 1 Yb, edges with 2 Na and 2 Yb, and corners with 1 Na, 1 Yb and 6 Ni.", "Occupations of the d shells' natural orbitals, out of 1 for each spin, with U = 2.4 eV on Ni and 3 eV on W: Ni, majority 1.00 × 3, 0.99 × 2 and minority 0.99 × 3, 0.14, 0.13; W, 0.40 × 2, 0.35, 0.34, 0.33 in both spins."]}, "run_times": {"relaxation_and_ground_state": ["The learned potential PET-OMat, first guess at the structure, which DFT may not use (20 atoms): 8 s on 4 vCPUs (AMD EPYC).", "r²SCAN+U single point, 6 runs (20 atoms): from 60 s (60 k-points, light settings) to 8.6 min (60 k-points, spin-polarised, light settings) on 4 vCPUs (Intel Xeon), summing to 31 min.", "r²SCAN+U single point, 24 runs (spin-polarised): from 27 s (40 atoms, 32 k-points, light settings) to 19 min (40 atoms, 96 k-points) on 16 vCPUs, summing to 1.9 h.", "r²SCAN+U single point (20 atoms, 192 k-points, spin-polarised): 8.7 min on 32 vCPUs (Intel Xeon).", "r²SCAN+U relaxation, 3 runs (spin-polarised): from 3.8 min (40 atoms, 48 k-points, 4 steps) to 9.4 min (20 atoms, 90 k-points, 8 steps) on 16 vCPUs, summing to 17 min.", "r²SCAN+U search for the lowest filling of the orbitals (20 atoms, 12 k-points, spin-polarised, light settings): 6.4 min on 4 vCPUs (Intel Xeon).", "r²SCAN+U single point with band energies, with its SCF unconverged, 4 runs (40 atoms, 96 k-points, spin-polarised): from 8.0 min (bands at 114 k-points) to 61 min (bands at 21 k-points) on 16 vCPUs, summing to 1.8 h.", "r²SCAN+U single point with band energies, 2 runs (40 atoms, 96 k-points, spin-polarised): 29 min (bands at 114 k-points) and 36 min (bands at 21 k-points) on 32 vCPUs (Intel Xeon).", "r²SCAN+U single point with band energies (40 atoms, 32 k-points, bands at 14 k-points, spin-polarised): 4.3 min on 16 vCPUs (AMD EPYC).", "r²SCAN+U+SOC single point with band energies, with its SCF unconverged, 2 runs (40 atoms, 32 k-points, bands at 14 k-points): 47 min to 1.8 h each on 16 vCPUs (Intel Xeon).", "r²SCAN+U+SOC single point with band energies (40 atoms, 32 k-points, bands at 14 k-points): 60 min on 32 vCPUs (Intel Xeon).", "Together these used 179 vCPU-hours."]}}